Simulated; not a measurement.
{"formula": "EuZn2Ge2", "space_group": "P4/nmm", "property": "electric field gradients and quadrupole couplings", "method": {"name": "r²SCAN", "program": "dft", "known_error": "In our tests on 74 crystals, none a known magnet or with a U, 83 quadrupole couplings lay typically 10% from the measured ones, but small ones can be far off, and in four salts with nearly degenerate d orbitals Fe's Mössbauer splittings were mostly 1.6 to 3 times too large."}, "notes": ["The gradients are for atoms at rest. Vzz is the tensor's principal value of largest size. A coupling is the size of eQVzz/h, for the isotope's tabulated quadrupole moment Q (Stone, IAEA, INDC(NDS)-0833, 2021). A site's number counts its element's sites in the structure's order.", "Spin–orbit coupling is left out, which can move the gradients at and beside Eu. In our tests it moved some heavy elements' by next to nothing, and Bi's in Bi₂Se₃ by over half.", "We haven't compared a gradient at Eu with measurement, so the known error doesn't cover it.", "The gradients are those of the magnetic state, whose order, uneven filling of the orbitals or slight distortion can give a site a gradient or an asymmetry that the structure's symmetry forbids. Where it makes a site's atoms differ, the largest is given. An NQR line leaves out the hyperfine field of that order, which would split it.", "The remaining notes are on the crystal's structure and ground state.", "r²SCAN puts Eu's filled 4f levels too high, which narrows the gap of a compound of divalent Eu or closes it, and its volume can be 5% too small.", "r²SCAN can choose the wrong magnetic order in a metal."], "caution": "Some of these results are doubtful; see the notes after them.", "values": {"sites": {"Eu": {"Vzz_1e21_V_per_m2": 3.73, "asymmetry": 0.0, "isotope": "151Eu", "quadrupole_coupling_size_MHz": 81.5, "highest_NQR_line_MHz": 24.5}, "Zn1": {"Vzz_1e21_V_per_m2": -2.49, "asymmetry": 0.0, "Vzz_axis": "along c", "isotope": "67Zn", "quadrupole_coupling_size_MHz": 7.34, "highest_NQR_line_MHz": 2.2}, "Zn2": {"Vzz_1e21_V_per_m2": -2.48, "asymmetry": 0.0, "Vzz_axis": "along c (towards a neighbouring Ge)", "isotope": "67Zn", "quadrupole_coupling_size_MHz": 7.33, "highest_NQR_line_MHz": 2.2}, "Ge1": {"Vzz_1e21_V_per_m2": -12.8, "asymmetry": 0.0, "isotope": "73Ge", "quadrupole_coupling_size_MHz": 60.9, "highest_NQR_line_MHz": 10.1}, "Ge2": {"Vzz_1e21_V_per_m2": null}}}, "structure": {"origin_choice": 2, "cell": {"a": 4.313, "c": 10.484}, "sites": [["Eu", "2c", 0.25, 0.25, 0.2502], ["Zn", "2a", 0.75, 0.25, 0], ["Zn", "2c", 0.25, 0.25, 0.6328], ["Ge", "2b", 0.75, 0.25, 0.5], ["Ge", "2c", 0.25, 0.25, 0.8649]], "relaxed_in": "r²SCAN", "starting_structure": "a calculated one from the Materials Project"}, "ground_state": {"method": "r²SCAN", "program": "dft", "energy_above_hull_meV_per_atom": 0, "magnetic_order": "antiferromagnetic", "kind_of_order_is_decided_in_this_method": false}, "notes_on_the_results": {"notes": ["In 10²¹ V/m², Vzz comes out as +0.35 (asymmetry 0.00) at Ge2. That isn't given as a value, since it changes much with the k-points.", "At Eu and Ge1, a coarser mesh of k-points may change the gradient by up to a quarter, or by 0.04 × 10²¹ V/m² where it is small.", "The remaining notes are on the crystal's structure and ground state.", "The magnetic order is undecided, since the lowest states are too close to rank with confidence."]}, "run_times": {"this_property": ["r²SCAN single point with electric field gradients, 2 runs (20 atoms, spin-polarised): 51 s (256 k-points) and 91 s (484 k-points) on 16 vCPUs (AMD EPYC)."]}}